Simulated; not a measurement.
{"formula": "BaFe12O19", "space_group": "P6_3/mmc", "property": "relaxed structure and ground state", "method": {"name": "revPBE", "program": "dft", "in_general": "The crystal is relaxed with density functional theory in a plane-wave PAW code, using revPBE, a GGA functional, with spin. DFT starts from a learned potential's guess (PET-MAD or PET-OMat) where that lies near the starting structure, and from the starting structure too where the guess goes far. A few collinear magnetic orders are tried wherever a moment survives, and the relaxation keeps the starting symmetry unless such an order lowers it. All this is at 0 K, for perfectly ordered crystals, without zero-point energy, spin–orbit coupling, a Hubbard U or long-range dispersion forces.", "caveats": ["The ground state's runs didn't search the filling of the open d or f shell, so a state of lower energy, perhaps with a gap, may have been missed."]}, "values": {"volume_Å3_per_atom": 11.19, "density_g_per_cm3": 5.15, "formation_energy_eV_per_atom": -1.268, "band_gap_eV": 0.09, "least_direct_gap_eV": 0.45, "magnetic_order": "ferrimagnetic", "net_spin_moment_μB_per_formula_unit": 20.0, "largest_atomic_spin_moment_μB": 3.62}, "structure": {"cell": {"a": 5.929, "c": 23.522}, "sites": [["Ba", "2c", "1/3", "2/3", 0.25], ["Fe", "2a", 0, 0, 0], ["Fe", "2b", 0, 0, 0.25], ["Fe", "4f", "1/3", "2/3", 0.526], ["Fe", "4f", "1/3", "2/3", 0.6898], ["Fe", "12k", 0.1692, 0.3384, 0.1081], ["O", "4e", 0, 0, 0.1507], ["O", "4f", "1/3", "2/3", 0.0551], ["O", "6h", 0.8183, 0.6366, 0.25], ["O", "12k", 0.1587, 0.3174, 0.5515], ["O", "12k", 0.5001, 0.0002, 0.1501]], "relaxed_in": "revPBE", "starting_structure": "a measured one from the Crystallography Open Database", "before_relaxation": {"space_group": "P6_3/mmc", "cell": {"a": 5.865, "c": 23.099}, "sites": [["Ba", "2c", "1/3", "2/3", 0.25], ["Fe", "2a", 0, 0, 0], ["Fe", "2b", 0, 0, 0.25], ["Fe", "4f", "1/3", "2/3", 0.528], ["Fe", "4f", "1/3", "2/3", 0.6897], ["Fe", "12k", 0.1666, 0.3332, 0.1083], ["O", "4e", 0, 0, 0.1519], ["O", "4f", "1/3", "2/3", 0.0555], ["O", "6h", 0.812, 0.624, 0.25], ["O", "12k", 0.159, 0.318, 0.5523], ["O", "12k", 0.5, 0, 0.1493]]}}, "measured": ["Measured at an unlisted temperature: a = 5.865 Å and c = 23.099 Å (Collomb et al., Journal of Magnetism and Magnetic Materials, 1986; COD 1008328). The relaxed volume is 4.1% larger. In the measured cell, the relaxed fractional coordinates put every atom within 0.07 Å of its measured place."], "notes_on_the_results": {"notes": ["Relaxed BaFe₁₂O₁₉: space group P6_3/mmc, 64 atoms in the primitive cell, 11.19 Å³ per atom, 5.15 g/cm³", "Neighbours: Ba has 12 O (6 at 2.91 and 6 at 2.97 Å) [BaO₁₂ anticuboctahedron]. Fe1 and Fe4 have 6 O at 1.95 to 2.10 Å [FeO₆ octahedron, angles 80 to 99°]. Fe2 has 5 O (3 at 1.87 and 2 at 2.34 Å) [distorted FeO₅ trigonal bipyramid]. Fe3 has 4 O (3 at 1.89 and 1 at 1.91 Å) [FeO₄ tetrahedron]. Fe5 has 6 O at 1.97 to 2.15 Å [FeO₆ octahedron, angles 82 to 98°]. O1 has 4 Fe (3 at 2.01 and 1 at 2.34 Å). O2 and O4 have 4 Fe at 1.89 to 2.15 Å. O3 has 3 Fe (1 at 1.87 and 2 at 2.10 Å) and 2 Ba at 2.97 Å. O5 has 3 Fe (1 at 1.95 and 2 at 1.97 Å) and 1 Ba at 2.91 Å. The shortest Fe–Fe distance is 2.83 Å and Ba–Fe 3.42 Å.", "Formation energy: −1.268 eV per atom, from bcc Ba (space group Im-3m), ferromagnetic bcc Fe (space group Im-3m) and O₂ molecules.", "Magnetism: ferrimagnetic, with a net moment of 20.00 μB per formula unit (μ₀M = 0.651 T). Spins are parallel out to 3.08 Å, and opposed in all of the Fe1–Fe3 pairs at 3.48 Å and in all of the Fe4–Fe5 pairs at 3.53 Å. The moments within atomic spheres, whose radii are about 0.4 of each atom's shortest bond and so grow with it, are Fe1 3.62, Fe2 3.31, Fe3 −3.25, Fe4 −3.26, Fe5 3.58, O1 0.41, O2 0.12, O3 0.08, O4 0.09, O5 0.19 μB.", "This is the lowest state found from 111 collinear starts. On one structure close to the final one, rougher runs with fewer k-points give the states these energies in meV per Fe, by the share of pairs that are opposed: this order (none of Fe4–Fe4 at 2.83 Å, none of Fe5–Fe5 at 2.92 Å, none of Fe1–Fe5 at 3.08 Å, all of Fe1–Fe3 at 3.48 Å and all of Fe2–Fe4 at 3.70 Å), −413; all of Fe4–Fe4 at 2.83 Å, none of Fe5–Fe5 at 2.92 Å, none of Fe1–Fe5 at 3.08 Å, all of Fe1–Fe3 at 3.48 Å and half of Fe2–Fe4 at 3.70 Å, −390; none of Fe4–Fe4 at 2.83 Å, none of Fe5–Fe5 at 2.92 Å, none of Fe1–Fe5 at 3.08 Å, all of Fe1–Fe3 at 3.48 Å and none of Fe2–Fe4 at 3.70 Å, −366; parallel, 0. With each relaxed and with the full k-points, this state lies 330 meV per Fe below parallel spins. The list leaves out further states, from −337 up.", "Band gap (revPBE): 0.09 eV, from the top of the valence bands at a point near k = (0.07, 0, 0) in the majority spin to the bottom of the conduction bands at Γ in the other. At their nearest, the two edges' k-points lie 0.09 Å⁻¹ apart. The least direct gap within one spin is 0.45 eV, at Γ. Here k is in the reciprocal axes of the conventional cell."]}, "run_times": {"this_calculation": ["The learned potential PET-OMat, first guess at the structure, which DFT may not use (64 atoms): 13 s on 4 vCPUs (Intel Xeon).", "revPBE single point, 3 runs (64 atoms): from 31 s (50 k-points, light settings) to 63 s (16 k-points, spin-polarised) on 4 vCPUs (AMD EPYC), summing to 2.3 min.", "revPBE single point, 108 runs (spin-polarised): from 21 s (64 atoms, 50 k-points, light settings) to 9.8 min (128 atoms, 36 k-points, light settings) on 16 vCPUs, summing to 2.7 h.", "revPBE relaxation, 9 runs (spin-polarised): from 40 s (64 atoms, 98 k-points, 2 steps) to 4.5 min (64 atoms, 98 k-points, 9 steps) on 16 vCPUs, summing to 24 min.", "revPBE single point, 7 runs (spin-polarised, light settings): from 64 s (64 atoms, 50 k-points) to 11 min (128 atoms, 25 k-points) on 16 vCPUs, summing to 25 min.", "revPBE relaxation (64 atoms, 98 k-points, spin-polarised, 18 steps): 9.8 h on 16 vCPUs (AMD EPYC).", "revPBE single point with band energies, 2 runs (64 atoms, 98 k-points, spin-polarised): 54 s (bands at 13 k-points) and 2.4 min (bands at 45 k-points) on 16 vCPUs.", "Together these used 214 vCPU-hours."]}}